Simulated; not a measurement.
{"formula": "KLi6ZrO6", "space_group": "R-3m", "property": "orbital make-up of the electronic states", "method": {"name": "r²SCAN, with Löwdin's projections of the states", "program": "our DFT code", "known_error": "In our tests on 61 crystals, our DFT code and VASP agreed within 0.05 eV on a centre and 1 point on a share nine times in ten, but another choice of orbitals often changes a share by 10 to 60% of itself, and typically moves a centre by 0.1 eV, or by 0.3 for an early metal's d and 0.7 for a metal's p."}, "notes": ["Our DFT code projects the states on free atoms' orbitals, made orthogonal by Löwdin's method, and our own script averages over energy, so counts and shares are approximate.", "A shell's centre is the mean energy of the middle 80% of its filled states, over all its element's atoms, and its marks are the means around their 10% and 90% points. Its count includes its share of the bonds, so a formally empty shell has one too.", "What a shell has below the lowest energy that is counted, as in the 2s bands of N, O and F, is left out, so its count can be short.", "Energies are from the Fermi level, and states are counted down to −12 eV, or −17 for K 3p. A shell may have gaps between its marks, so its centre is a mean and needn't be a level. Weight in a distant band can pull a mark far out, and the centre too.", "Densities of states are of both spins, and are converged to about 5%, except beside narrow peaks and in dips. Those at the Fermi level are averaged over about 0.1 eV, so beside a steep edge they take in its tail.", "The empty d shell of K isn't projected on, though those of Ca, Sr and Ba are. So the other atoms' figures take in part of that weight, and can read up to about a fifth higher than they would beside one of those three.", "The rest of the states lies in shells that aren't named, such as most elements' outer s, or in no orbital, as between the atoms. Most metals' empty p shells aren't projected on, so their neighbours' counts and shares take in part of that weight."], "caution": "The crystal's structure or ground state is in some doubt; see the notes after the results.", "values": {"filled_shells": {"K 3p": {"electrons_per_atom": 6.0, "centre_eV": -12.52, "lower_mark_eV": -12.6, "upper_mark_eV": -12.5}, "Zr 4d": {"electrons_per_atom": 1.8, "centre_eV": -2.47, "lower_mark_eV": -3.1, "upper_mark_eV": -1.6}, "O 2p": {"electrons_per_atom": 5.2, "centre_eV": -1.42, "lower_mark_eV": -2.8, "upper_mark_eV": -0.4}}, "states_at_the_fermi_level_per_eV_per_atom": 0.43, "mean_states_per_eV_per_atom_in_ranges_from_the_fermi_level": {"−1.5 to 0 eV": 0.86, "−0.3 to 0 eV": 0.52, "0 to 0.3 eV": 0.24, "0 to 1.5 eV": 0.048}, "shares_at_the_fermi_level_percent": {"O 2p": 97, "the rest": 3}, "states_at_the_fermi_level_per_eV_per_atom_of_its_element": {"Zr 4d": 0.027, "O 2p": 0.98}}, "structure": {"cell": {"a": 8.342, "c": 7.274}, "sites": [["K", "3a", 0, 0, 0], ["Li", "18g", 0.3453, 0, 0.5], ["Zr", "3b", 0, 0, 0.5], ["O", "18h", 0.1245, 0.8755, 0.653]], "relaxed_in": "r²SCAN", "starting_structure": "a calculated one from the Open Quantum Materials Database"}, "ground_state": {"method": "r²SCAN", "program": "our DFT code", "energy_above_hull_meV_per_atom": 50, "magnetic_order": "ferromagnetic"}, "notes_on_the_results": {"notes": ["Within 1.5 eV of the Fermi level the density of states, per eV and atom and averaged over about 0.1 eV, is highest (1.09) at −0.60 eV. It stays above half of that from −2.98 to −0.18 eV, which reaches beyond those 1.5 eV. Within 1.5 eV of the Fermi level it is lowest (0.000) at the upper end of that range.", "The remaining notes are on the crystal's structure and ground state.", "DFT often gives a metal weak moments that the real one lacks, so this one's may not be real.", "The ground state's Fermi level lies about 0.3 eV below a gap of about 5.1 eV, with 1 hole between them for every 14 atoms. The crystal's carriers and moments are those of holes in its anions' p bands. A functional without exact exchange spreads such holes too far, and so can a hybrid on the same symmetric structure. A real crystal would probably trap them, on single anions or in bonds between two, and not be a magnetic metal."]}, "run_times": {"this_property": ["Our DFT code, r²SCAN single point with density of states (14 atoms, 7×7×7 k-mesh, 13×13×13 k-mesh for the density of states, spin-polarised): 29 s on 16 vCPUs (Intel Xeon)."]}}